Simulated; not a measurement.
{"formula": "Ba2SrNpO6", "space_group": "P2_1/c", "property": "relaxed structure and formation energy", "method": {"name": "r²SCAN", "program": "dft", "known_error": "On compounds of Pa to Cm in our tests, with or without rVV10, it missed over 50 measured formation enthalpies by 0.07 to 0.08 eV per atom and 147 volumes by 2.2% on average."}, "notes": ["A learned potential took the relaxation's first steps, and DFT finished it. No distortion of lower symmetry was looked for, except any that an order of spins or orbitals brings, so the crystal may be unstable against one.", "The values with spin–orbit coupling rest on a further run, with no atom moved and the spins started along c. All the others leave it out. With Pa to Cm we haven't tested the coupling's effect on the formation energy against measurement, and it can differ much between functionals and between programs.", "The hull is built from a list of measured and predicted phases of these elements, in the same method. Most of those were relaxed by a learned potential and then loosely by DFT, which in a few left the potential's cell as it was.", "In our tests the cohesive energies of Th to Cm missed by up to 1 eV per atom.", "A label such as O1 counts that element's sites, in the structure's order.", "The formation energy is relative to bcc Ba, fcc Sr (ferromagnetic in r²SCAN, unlike the real metal; the moments lower that metal by about 8 meV per Sr atom), α-Np and O₂ molecules.", "Our list of phases has no other structure of this formula, so none was compared.", "A partly filled 5f shell has several states in r²SCAN, and a calculation can end in one that is up to 0.1 eV per atom above the lowest, with another gap and another ranking of the magnetic orders.", "The moments on neptunium are the spins alone, without the orbital moment, which opposes the spin and is usually as large or larger. The real moments on neptunium, and their order, may be quite different, or they may vanish.", "Neptunium has no stable isotope, so this crystal is radioactive.", "Its gap is called direct or indirect in the zone of the magnetic cell, which is twice as large as the crystal's primitive cell and folds its bands. r²SCAN puts the filled 5f levels of neptunium too high and the empty ones too low, so the real gap may be much wider than r²SCAN's, as it was by 1.5 to 2 eV in our tests of three dioxides.", "With spin–orbit coupling a gap in r²SCAN is usually too narrow, so it needn't be nearer the real one than the gap without.", "r²SCAN can choose the wrong magnetic order, or give one to a crystal that really has none."], "caution": "Some of these results are doubtful; see the notes after them.", "values": {"formation_energy_eV_per_atom": -3.256, "energy_above_hull_meV_per_atom": 0, "cohesive_energy_eV_per_atom": 5.98, "band_gap_eV": 2.28, "gap_is_direct": true, "least_direct_gap_eV": 2.28, "density_g_per_cm3": 6.71, "volume_Å3_per_atom": 17.22, "magnetic_order": "antiferromagnetic", "kind_of_order_is_decided_in_this_method": false, "net_moment_μB_per_formula_unit": 0.0, "formation_energy_with_spin_orbit_eV_per_atom": -3.286, "band_gap_with_spin_orbit_eV": 1.93, "dimensions_of_bonding": 3, "is_polar": false, "nearest_neighbours_Å": {"Np–O": 2.06, "Sr–O": 2.46, "Ba–O": 2.67}, "neighbours": {"Ba": "8 O at 2.67 to 3.18 Å [2 more O at 3.57 to 3.62 Å]", "Sr": "6 O (2 at 2.46, 2 at 2.47 and 2 at 2.48 Å) [SrO₆ octahedron]", "Np": "6 O (2 at 2.06, 2 at 2.07 and 2 at 2.08 Å) [NpO₆ octahedron]", "O1": "1 Np at 2.07 Å, 1 Sr at 2.47 Å and 2 Ba at 2.67 and 2.83 Å", "O2": "1 Np at 2.06 Å, 1 Sr at 2.46 Å and 3 Ba (1 at 2.71, 1 at 2.98 and 1 at 3.16 Å)", "O3": "1 Np at 2.08 Å, 1 Sr at 2.48 Å and 3 Ba (1 at 2.69, 1 at 2.95 and 1 at 3.18 Å)"}, "shortest_distances_of_other_pairs_Å": {"Ba–Sr": 3.67, "Ba–Np": 3.67}, "lowest_mixture_of_other_formulas": [{"formula": "Ba3NpO6", "space_group": "P2_1/c", "share_of_atoms": 0.667, "formation_energy_eV_per_atom": -3.199, "structure_is_from": "our own calculations"}, {"formula": "Sr3NpO6", "space_group": "R-3", "share_of_atoms": 0.333, "formation_energy_eV_per_atom": -3.258, "structure_is_from": "Alexandria"}], "energy_above_that_mixture_meV_per_atom": -37}, "measured": ["Measured on Ba2SrNpO6 (phase not stated): formation enthalpy -3122.5 kJ/mol (298.15 K)."], "structure": {"cell": {"a": 6.234, "b": 6.271, "c": 10.76, "beta": 125.05}, "sites": [["Ba", "4e", 0.2576, 0.0324, 0.7496], ["Sr", "2a", 0, 0, 0], ["Np", "2d", 0.5, 0, 0.5], ["O", "4e", 0.1883, 0.0275, 0.2738], ["O", "4e", 0.2796, 0.6926, 0.042], ["O", "4e", 0.3606, 0.2358, 0.0502]], "relaxed_in": "r²SCAN", "before_relaxation": {"source": "a calculated one from the Alexandria database", "space_group": "P2_1/c", "cell": {"a": 6.283, "b": 6.342, "c": 10.861, "beta": 125}, "sites": [["Ba", "4e", 0.2581, 0.0341, 0.7493], ["Sr", "2a", 0, 0, 0], ["Np", "2d", 0.5, 0, 0.5], ["O", "4e", 0.1889, 0.0294, 0.2743], ["O", "4e", 0.2792, 0.692, 0.0415], ["O", "4e", 0.3618, 0.2365, 0.0509]]}}, "notes_on_the_results": {"notes": ["The lowest orders that were compared lie within 1 meV per magnetic atom of each other, so in this method the crystal would order only below about 10 K, if at all, unless other pairs of spins couple more strongly.", "Through its 8 O, Ba shares faces with 1 Sr and 1 Np, edges with 4 Ba, 2 Sr and 2 Np, and corners with 6 Ba, 1 Sr and 1 Np. Through its 6 O, Sr shares faces with 2 Ba, edges with 4 Ba, and corners with 2 Ba and 6 Np. Through its 6 O, Np shares faces with 2 Ba, edges with 4 Ba, and corners with 2 Ba and 6 Sr.", "The relaxed crystal is itself among the listed phases, one built by analogy with a form of Ba₂SrUO₆.", "The magnetic order is undecided, since the lowest states are too close to rank with confidence.", "Its band edges weren't searched for again with spin–orbit coupling, so its gap with that may be too wide."]}, "run_times": {"relaxation_and_ground_state": ["The learned potential PET-OMat, first guess at the structure, which DFT may not use (20 atoms): 10 s on 4 vCPUs (AMD EPYC).", "r²SCAN single point, 7 runs (20 atoms): from 9 s (36 k-points, light settings) to 77 s (36 k-points, spin-polarised) on 4 vCPUs, summing to 4.9 min.", "r²SCAN single point, 18 runs (spin-polarised): from 16 s (20 atoms, 36 k-points, light settings) to 1.8 min (40 atoms, 18 k-points, light settings) on 16 vCPUs, summing to 15 min.", "r²SCAN relaxation (20 atoms, 36 k-points, spin-polarised, 5 steps): 44 s on 16 vCPUs (AMD EPYC).", "r²SCAN single point with band energies, 3 runs (40 atoms, spin-polarised): from 40 s (12 k-points, bands at 13 k-points) to 2.7 min (54 k-points, bands at 47 k-points) on 16 vCPUs, summing to 4.5 min.", "r²SCAN+SOC single point with band energies (40 atoms, 12 k-points, bands at 13 k-points): 5.3 min on 16 vCPUs (AMD EPYC).", "Together these used 7.1 vCPU-hours."]}}